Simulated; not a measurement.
{"formula": "Cu3VO6", "space_group": "Cmc2_1", "property": "electronic permittivity and Born charges", "method": {"name": "HSE06 perturbation theory, with the ions held, on the structure from r²SCAN, in its magnetic order", "program": "dft", "known_error": "In our tests of HSE06 on 15 magnetic insulators, beside four in which it gave no value or didn't finish, the electronic permittivity was typically 6% from the measured one, and no crystal's mean error was much over 10%, except in two compounds of Eu, whose values were 20 and 51% too high."}, "notes": ["The indices and the reflectance, at normal incidence, hold well below the gap and above the vibrations, and the polarisability is by Clausius and Mossotti's relation. A single permittivity is a mean over directions, and the single index and the reflectance follow from the mean electronic permittivity. The principal indices are listed lowest first, and the birefringence is their spread.", "Tensors have x along a and y in the plane of a and b, and a Born tensor is that of the atom at its site's listed position, with a row for each direction of the field. An element's sites are numbered in the structure's order.", "The structure's stability wasn't tested in HSE06.", "The remaining notes are on the crystal's structure and ground state.", "r²SCAN can choose the wrong magnetic order, or give one to a crystal that really has none."], "caution": "Some of these results are doubtful; see the notes after them.", "values": {"electronic_permittivity": 4.81, "refractive_index": 2.19, "principal_refractive_indices": [1.917, 2.218, 2.414], "birefringence": 0.497, "reflectance_below_the_gap": 0.14, "electronic_polarisability_Å3_per_formula_unit": 16.6, "electronic_permittivity_tensor": [[4.92, 0, 0], [0, 3.67, 0], [0, 0, 5.83]], "born_charges_e": [{"site": "Cu1", "mean": 2.06, "tensor": [[1.13, 0, 0], [0, 0.78, -0.44], [0, -0.46, 4.27]]}, {"site": "Cu2", "mean": 2.42, "tensor": [[3.08, 0.23, -0.13], [0.3, 2.09, -0.01], [0.12, 0.17, 2.08]]}, {"site": "V", "mean": 4.07, "tensor": [[3.74, 0, 0], [0, 3.67, 0.27], [0, -0.53, 4.8]]}, {"site": "O1", "mean": -2.25, "tensor": [[-1.74, 0, 0], [0, -1.14, -1.02], [0, -1.01, -3.87]]}, {"site": "O2", "mean": -2.27, "tensor": [[-1.83, 0, 0], [0, -2.21, 1.07], [0, 1.34, -2.77]]}, {"site": "O3", "mean": -1.54, "tensor": [[-1.28, -0.29, 0.12], [-0.5, -0.9, 0.17], [0.03, 0.07, -2.43]]}, {"site": "O4", "mean": -1.69, "tensor": [[-2.45, 1.26, 0.28], [1.26, -1.74, -0.13], [0.19, -0.14, -0.86]]}]}, "structure": {"cell": {"a": 7.934, "b": 11.853, "c": 5.303}, "sites": [["Cu", "4a", 0, 0.0074, 0], ["Cu", "8b", 0.181, 0.3916, 0.13], ["V", "4a", 0, 0.3018, 0.5988], ["O", "4a", 0, 0.3374, 0.9235], ["O", "4a", 0, 0.4192, 0.3877], ["O", "8b", 0.1581, 0.0036, 0.7493], ["O", "8b", 0.1693, 0.2247, 0.5321]], "relaxed_in": "r²SCAN", "starting_structure": "a calculated one from the Alexandria database"}, "ground_state": {"method": "r²SCAN", "program": "dft", "energy_above_hull_meV_per_atom": 64, "magnetic_order": "antiferromagnetic"}, "notes_on_the_results": {"notes": ["Where the gap without exact exchange is narrow or closed, as it is here, HSE06's electronic permittivity can be far off.", "The remaining notes are on the crystal's structure and ground state.", "Without a U, the gap in r²SCAN of a compound with moments on an open d shell can be several times too narrow."]}, "run_times": {"this_property": ["HSE06 single point (40 atoms, 16 k-points, spin-polarised): 2.7 min on 16 vCPUs (Intel Xeon).", "HSE06 DFPT permittivity and Born charges with their ground state (40 atoms, 16 k-points, further k-points of its own for the field's response, spin-polarised): 15 min on 32 vCPUs (AMD EPYC).", "Together these used 8.7 vCPU-hours."]}}